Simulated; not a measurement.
{"formula": "La4Si2O7Se3", "space_group": "I4_1/amd", "property": "relaxed structure and formation energy", "method": {"name": "r²SCAN", "program": "dft", "known_error": "On oxides and halides in our tests, it missed measured formation enthalpies by 0.07 eV per atom and volumes by 1% on average. Its competing phases and elements may have used any of our builds. Put on one zero, their energies agreed within 0.13 meV per atom in nine of ten, but about one magnetic run in fifty ended in another state."}, "notes": ["A learned potential took the relaxation's first steps, and DFT finished it. No distortion of lower symmetry was looked for, except any that an order of spins or orbitals brings, so the crystal may be unstable against one.", "The hull is built from a list of measured and predicted phases of these elements, in the same method. Most of those were relaxed by a learned potential and then loosely by DFT, which in a few left the potential's cell as it was.", "A label such as La1 counts that element's sites, in the structure's order.", "Our list of phases has no other structure of this formula, so none was compared.", "The gap in r²SCAN is typically 20 to 30% too narrow, by our tests."], "structure": {"origin_choice": 2, "cell": {"a": 12.307, "c": 14.75}, "sites": [["La", "16g", 0.1719, 0.4219, 0.875], ["La", "16h", 0, 0.0094, 0.3343], ["Si", "16h", 0, 0.1266, 0.0944], ["O", "8e", 0, 0.25, 0.1376], ["O", "16h", 0, 0.0274, 0.1698], ["O", "32i", 0.1155, 0.1098, 0.0421], ["Se", "4a", 0, 0.75, 0.125], ["Se", "4b", 0, 0.25, 0.375], ["Se", "16f", 0.3529, 0, 0]], "relaxed_in": "r²SCAN", "before_relaxation": {"source": "a calculated one from the Materials Project", "space_group": "I4_1/amd", "origin_choice": 2, "cell": {"a": 12.359, "c": 14.797}, "sites": [["La", "16g", 0.1722, 0.4222, 0.875], ["La", "16h", 0, 0.01, 0.3343], ["Si", "16h", 0, 0.1267, 0.0943], ["O", "8e", 0, 0.25, 0.1388], ["O", "16h", 0, 0.0267, 0.1701], ["O", "32i", 0.1164, 0.1099, 0.042], ["Se", "4a", 0, 0.75, 0.125], ["Se", "4b", 0, 0.25, 0.375], ["Se", "16f", 0.3534, 0, 0]]}}, "values": {"formation_energy_eV_per_atom": -3.16, "energy_above_hull_meV_per_atom": 0, "cohesive_energy_eV_per_atom": 6.44, "band_gap_eV": 2.71, "gap_is_direct": false, "least_direct_gap_eV": 2.72, "density_g_per_cm3": 5.71, "volume_Å3_per_atom": 17.45, "magnetic_order": "none", "dimensions_of_bonding": 3, "is_polar": false, "nearest_neighbours_Å": {"Si–O": 1.63, "La–O": 2.44, "La–Se": 2.99}, "neighbours": {"La1": "6 O (2 at 2.57, 2 at 2.59 and 2 at 2.71 Å) and 3 Se (1 at 2.99 and 2 at 3.05 Å)", "La2": "3 O (1 at 2.44 and 2 at 2.55 Å) and 5 Se (1 at 3.02, 2 at 3.04 and 2 at 3.51 Å) [1 more O at 3.29 Å]", "Si": "4 O (2 at 1.63 and 2 at 1.65 Å) [SiO₄ tetrahedron, angles 103 to 121°]", "O1": "2 Si at 1.65 Å (134° apart)", "O2 and O3": "1 Si at 1.63 to 1.65 Å and 3 La at 2.44 to 2.71 Å", "Se1": "4 La at 2.99 Å", "Se2": "4 La at 3.02 Å", "Se3": "6 La (2 at 3.04, 2 at 3.05 and 2 at 3.51 Å)"}, "shortest_distances_of_other_pairs_Å": {"Si–Si": 3.04, "La–Si": 3.32, "La–La": 3.89}, "lowest_mixture_of_other_formulas": [{"formula": "La2SiO4Se", "space_group": "Pbcm", "share_of_atoms": 0.75, "formation_energy_eV_per_atom": -3.338, "structure_is_from": "the Materials Project"}, {"formula": "La2Se3", "space_group": "Pnma", "share_of_atoms": 0.156, "formation_energy_eV_per_atom": -2.348, "structure_is_by_analogy": true}, {"formula": "SiO2", "space_group": "P3_221", "share_of_atoms": 0.094, "formation_energy_eV_per_atom": -3.021, "structure_is_from": "the Materials Project"}], "energy_above_that_mixture_meV_per_atom": -6}, "measured": ["Measured: density 5.753 g/cm³ (tetragonal, calculated from X-ray cell)."], "notes_on_the_results": {"notes": ["Through its 6 O and 3 Se, La1 shares faces with 6 La, edges with 2 La and 2 Si, and corners with 3 La and 2 Si. Through its 3 O and 5 Se, La2 shares faces with 6 La, an edge with 1 La, and corners with 9 La and 3 Si. Through its 4 O, Si shares edges with 2 La, and corners with 5 La and 1 Si (Si–O–Si 134°).", "The formation energy is relative to double hcp La, diamond Si, O₂ molecules and trigonal Se.", "The relaxed crystal is itself among the listed phases, one from the Materials Project, and the Materials Project or the COD lists a sample in its space group.", "No moments survive from a start with parallel spins.", "The band gap is indirect, from Γ to a point near k = (0.33, 0.33, 0). At their nearest, the two edges' k-points lie 0.24 Å⁻¹ apart. The least direct gap lies at Γ. Here k is in the reciprocal axes of the conventional cell."]}, "run_times": {"relaxation_and_ground_state": ["The learned potential PET-MAD, first guess at the structure, which DFT may not use (64 atoms): 14 s on 4 vCPUs (AMD EPYC).", "r²SCAN single point, 2 runs (64 atoms): 51 s (2×2×2 k-mesh, spin-polarised) and 54 s (45 k-points) on 4 vCPUs.", "r²SCAN relaxation (64 atoms, 2×2×2 k-mesh, 6 steps): 99 s on 4 vCPUs (Intel Xeon Platinum 8375C).", "r²SCAN single point with band energies, 2 runs (64 atoms, 2×2×2 k-mesh): 3 s (bands at 11 k-points) and 4 s (bands at 33 k-points) on one H100 GPU.", "Together these used 15 vCPU-minutes and 8 s of an H100."]}}